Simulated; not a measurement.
{"material": "TaAl₃ on GaN(0001)", "family": "contacts to nitride semiconductors", "design": {"semiconductor": "GaN", "face": "(0001)", "contact": "TaAl3"}, "name": "TaAl₃ on GaN(0001)", "semiconductor": "GaN", "semiconductor_face": "(0001)", "contact": "TaAl3", "contact_structure": "relaxed from COD 4312726", "contact_space_group": "I4/mmm", "spin": "none, so any magnetic order is left out", "terminating_element": null, "segregated_element": null, "method": "Periodic cells of alternating semiconductor and contact, each with two interfaces and its own orientation of the contact, which takes the strain. The learned potential PET-MAD chose each cell's endings and arrangement. Our DFT code then relaxed all but the semiconductor's middle in r²SCAN (PAW, 480 eV). A barrier joins r²SCAN's Fermi level to the bulk's HSE06 band edges through the electrostatic potential in that middle, with spin–orbit coupling in the valence edge. It is the named face's, and the interface energy is the mean of that face's and the opposite one's. The interface energy is against the bulk semiconductor and the strained contact, whose strain energy is the learned potential's, at the chemical potentials given, which are in the middle of any range that is left free, and against the pure element for any added atoms. That with no reservoir has each cell at the potentials that favour it least, of those that the two crystals allow. A relaxation has settled once its forces are under 0.12 eV/Å and the next step promises under 0.03 eV, or once they are under 0.35 eV/Å and two steps have gained under 0.03 eV.", "check_against_measurements": {"summary": "This method failed its comparison with measurements on such contacts. Against published electron barriers of 13 contacts on GaN and AlN, it was 1.16 eV off (root mean square), though studies of n-type and p-type layers differ by more than that among themselves. Within one study, the difference between two contacts was 1.00 eV off, which is worse than the 0.42 eV of predicting none. AlGaN₂, BN, most compounds and interface energies are unchecked. That comparison came before the search was made to favour stoichiometric faces, and a rerun of most of its cases was still worse than predicting none. The calculated gaps of GaN and AlN are 3.15 and 5.61 eV, against a measured 3.43 (Liu et al., MRS Proceedings) and 6.02 (Physical Review B 82, 075208, 2010). So these values are this method's, and aren't known to be a real contact's.", "properties": {}}, "notes": ["on this polar face the barrier is rough, as the potential's slope in the semiconductor's middle is followed in a straight line to the face", "every interface is clean and at 0 K; the search lets the outer 3 to 4 Å of each crystal mix, which for a reactive metal can take up most or all of the contact, as that may be only 11 Å thick", "the search is short and can miss the lowest arrangement, and the barriers have no image lowering or band bending", "the k-mesh is shifted to leave out the zone's centre, so states at a band's very edge aren't sampled; a negative barrier means that the Fermi level lies in the band, and its size is rough", "VASP supplied the band edges' small steps from the k-mesh to the true extrema, and the spin–orbit shift", "in choosing the cells, any more or less N than a stoichiometric face has was priced at whichever end of the semiconductor's range of chemical potentials favours it least", "the search could add or remove outer atoms, so the element that meets the contact needn't be the one that usually ends this face"], "caution": "Some of these results are doubtful; see the notes after them.", "electron_barrier_eV": 0.64, "hole_barrier_eV": 2.51, "hse06_band_gap_eV": 3.15, "interface_energy_J_per_m2": -0.53, "interface_energy_with_no_reservoir_J_per_m2": 0.41, "values_are": "means over the cells", "cells_without_a_result": 0, "barrier_standard_error_eV": 0.27, "barrier_standard_error_is": "from the 0.27 eV by which such a contact's cells usually scatter", "chemical_potentials_against_the_elements_eV": {"Ga": -0.65, "N": -0.65, "Ta": -0.74, "Al": -0.25}, "cells": [{"contact_face": "(001)", "contact_strains_percent": [1.8, -2.0], "area_angstrom2": 44.0, "formula": "Al32Ga39N45Ta9", "electron_barrier_eV": 0.64, "hole_barrier_eV": 2.51, "interface_energy_J_per_m2": -0.53, "rough_electron_barrier_at_the_opposite_face_eV": 0.06, "k_mesh": [6, 4, 1], "largest_force_eV_per_angstrom": 0.082, "relaxation_settled": true, "thickest_mixed_layer_angstrom": 0.7, "contact_atoms": 41, "contact_atoms_over_3.6_angstrom_from_the_semiconductors": 24, "structure_from_the_learned_potential": {"lattice_angstrom": [[0.0, 5.523, 0.0], [-7.971, -2.761, 0.0], [-0.279, -1.183, 36.137]], "species": ["Al", "Ta", "Al", "Al", "Ta", "Ta", "Al", "Al", "Al", "Al", "Al", "N", "N", "N", "N", "N", "Ga", "Ga", "Ga", "Ga", "Al", "N", "N", "N", "N", "N", "Ga", "Ga", "Ga", "Ga", "Ga", "N", "N", "N", "N", "N", "Ga", "Ga", "Ga", "Ga", "Ga", "N", "N", "N", "N", "N", "Ga", "Ga", "Ga", "Ga", "Ga", "N", "N", "N", "N", "N", "Ga", "Ga", "Ga", "Ga", "Ga", "N", "N", "N", "N", "N", "Ga", "Ga", "Ga", "Ga", "Ga", "N", "N", "N", "N", "N", "Ga", "Ga", "Ga", "Ga", "Ga", "N", "N", "N", "N", "Ga", "Ga", "Ga", "Ga", "Ga", "N", "N", "N", "Al", "N", "Al", "Al", "N", "Al", "Al", "N", "Al", "Ta", "Ta", "Ta", "Al", "Al", "Al", "Al", "Al", "Al", "Al", "Al", "Ta", "Ta", "Ta", "Al", "Al", "Al", "Al", "Al", "Al", "Al", "Al", "Al"], "cartesian_positions_angstrom": [[-4.462, -1.422, -14.614], [-1.818, 4.26, -14.62], [-1.883, 1.483, -14.603], [-7.155, 1.414, -14.588], [-4.52, 1.324, -14.611], [-7.159, -1.35, -14.532], [-3.176, -0.019, -12.622], [-1.047, 2.833, -12.555], [-0.321, 0.039, -12.55], [-6.022, 0.038, -12.549], [-5.306, 2.772, -12.548], [-3.177, -0.015, -10.732], [-1.534, 2.749, -10.73], [-4.879, 2.759, -10.698], [-7.955, 2.733, -10.668], [-6.341, 0.062, -10.662], [-3.196, 1.854, -10.122], [-1.596, 4.589, -10.017], [-4.772, -0.92, -10.014], [-7.926, -0.934, -10.009], [-6.4, 1.838, -10.001], [-3.188, 1.847, -8.163], [-6.38, 1.842, -8.133], [-1.595, 4.599, -8.096], [-4.775, -0.919, -8.092], [-7.96, -0.922, -8.089], [-4.779, 2.756, -7.462], [-1.6, 2.755, -7.457], [-3.184, 0.015, -7.456], [-6.37, 0.01, -7.442], [-7.965, 2.756, -7.441], [-6.375, 0.002, -5.508], [-3.186, 0.005, -5.517], [-4.78, 2.759, -5.521], [0.002, -0.002, -5.508], [-1.596, 2.759, -5.518], [0.0, 1.842, -4.862], [-4.779, -0.921, -4.864], [-6.373, 1.842, -4.859], [-1.594, 4.602, -4.863], [-3.188, 1.842, -4.86], [0.0, 1.841, -2.917], [-4.783, -0.92, -2.917], [-6.377, 1.841, -2.917], [-1.594, 4.602, -2.917], [-3.188, 1.841, -2.917], [-6.377, 0.0, -2.277], [-3.188, 0.0, -2.277], [-4.783, 2.761, -2.277], [0.0, 0.0, -2.277], [-1.594, 2.761, -2.277], [-6.377, 0.0, -0.32], [-3.188, 0.0, -0.32], [-4.783, 2.761, -0.32], [0.0, 0.0, -0.32], [-1.594, 2.761, -0.32], [0.0, 1.841, 0.32], [-4.783, -0.92, 0.32], [-6.377, 1.841, 0.32], [-1.594, 4.602, 0.32], [-3.188, 1.841, 0.32], [0.0, 1.841, 2.277], [-4.783, -0.92, 2.277], [-6.377, 1.841, 2.277], [-1.594, 4.602, 2.277], [-3.188, 1.841, 2.277], [-6.377, 0.0, 2.917], [-3.188, 0.0, 2.917], [-4.783, 2.761, 2.917], [0.0, 0.0, 2.917], [-1.594, 2.761, 2.917], [-6.387, -0.002, 4.886], [-3.18, -0.003, 4.886], [-4.784, 2.759, 4.877], [-0.006, 0.002, 4.884], [-1.593, 2.762, 4.885], [-0.009, 1.836, 5.511], [-4.784, -0.918, 5.486], [-6.382, 1.844, 5.49], [-1.586, 4.597, 5.512], [-3.186, 1.843, 5.491], [-3.185, 1.849, 7.458], [-6.383, 1.848, 7.458], [-4.785, -0.91, 7.444], [-1.573, 4.591, 7.509], [-7.95, -2.769, 8.121], [-1.618, 2.754, 8.119], [-4.785, 2.77, 8.057], [-3.186, 0.007, 8.058], [-6.384, 0.006, 8.059], [-0.026, 1.829, 7.507], [-4.786, 2.77, 10.012], [-3.168, -0.007, 10.011], [0.003, 1.837, 10.671], [-6.408, -0.007, 10.011], [-4.79, -0.9, 10.584], [-3.285, 1.781, 10.689], [-1.636, 2.734, 10.223], [-6.288, 1.78, 10.687], [-1.608, 4.6, 10.67], [-7.938, -2.788, 10.222], [-4.776, 3.084, 12.862], [-7.489, -2.572, 13.008], [-2.064, 2.949, 13.005], [-4.775, 0.294, 13.137], [-7.397, 0.192, 13.095], [-2.152, 0.19, 13.104], [-3.448, 1.64, 15.152], [-0.79, 4.351, 15.145], [-6.096, -1.162, 15.136], [-3.454, -1.164, 15.136], [-0.787, 1.59, 15.145], [-6.104, 1.638, 15.153], [-7.434, 0.227, 17.311], [-4.778, 2.985, 17.31], [-2.117, 0.236, 17.302], [-4.777, 0.224, 17.283], [-2.12, 2.997, 17.282], [-7.432, -2.533, 17.292], [-6.106, 1.581, 19.426], [-3.446, -1.15, 19.39], [-0.789, 1.637, 19.423], [-6.107, -1.182, 19.423], [-3.446, 1.609, 19.41], [-0.787, 4.402, 19.419]]}, "structure_relaxed_in_r2scan": {"lattice_angstrom": [[0.0, 5.523, 0.0], [-7.971, -2.761, 0.0], [-0.28, -1.134, 36.219]], "species": ["Al", "Ta", "Al", "Al", "Ta", "Ta", "Al", "Al", "Al", "Al", "Al", "N", "N", "N", "N", "N", "Ga", "Ga", "Ga", "Ga", "Al", "N", "N", "N", "N", "N", "Ga", "Ga", "Ga", "Ga", "Ga", "N", "N", "N", "N", "N", "Ga", "Ga", "Ga", "Ga", "Ga", "N", "N", "N", "N", "N", "Ga", "Ga", "Ga", "Ga", "Ga", "N", "N", "N", "N", "N", "Ga", "Ga", "Ga", "Ga", "Ga", "N", "N", "N", "N", "N", "Ga", "Ga", "Ga", "Ga", "Ga", "N", "N", "N", "N", "N", "Ga", "Ga", "Ga", "Ga", "Ga", "N", "N", "N", "N", "Ga", "Ga", "Ga", "Ga", "Ga", "N", "N", "N", "Al", "N", "Al", "Al", "N", "Al", "Al", "N", "Al", "Ta", "Ta", "Ta", "Al", "Al", "Al", "Al", "Al", "Al", "Al", "Al", "Ta", "Ta", "Ta", "Al", "Al", "Al", "Al", "Al", "Al", "Al", "Al", "Al"], "cartesian_positions_angstrom": [[-4.48, -1.414, -14.623], [-1.825, 4.257, -14.604], [-1.884, 1.472, -14.621], [-7.159, 1.419, -14.564], [-4.525, 1.331, -14.595], [-7.173, -1.339, -14.518], [-3.191, -0.021, -12.612], [-1.106, 2.837, -12.555], [-0.289, 0.042, -12.54], [-6.055, 0.026, -12.538], [-5.256, 2.766, -12.543], [-3.181, -0.014, -10.706], [-1.544, 2.745, -10.71], [-4.879, 2.767, -10.674], [-7.964, 2.732, -10.649], [-6.344, 0.063, -10.641], [-3.204, 1.853, -10.124], [-1.601, 4.588, -10.023], [-4.777, -0.914, -10.017], [-7.931, -0.934, -10.022], [-6.404, 1.842, -10.012], [-3.19, 1.848, -8.146], [-6.384, 1.844, -8.126], [-1.599, 4.599, -8.084], [-4.777, -0.917, -8.079], [-7.964, -0.921, -8.082], [-4.782, 2.757, -7.468], [-1.602, 2.755, -7.462], [-3.187, 0.014, -7.46], [-6.374, 0.01, -7.45], [-7.969, 2.758, -7.45], [-6.376, 0.003, -5.505], [-3.187, 0.006, -5.511], [-4.782, 2.759, -5.516], [0.001, -0.001, -5.505], [-1.597, 2.759, -5.512], [-0.001, 1.842, -4.867], [-4.781, -0.92, -4.87], [-6.375, 1.842, -4.864], [-1.595, 4.602, -4.868], [-3.19, 1.842, -4.864], [0.0, 1.841, -2.917], [-4.783, -0.92, -2.917], [-6.377, 1.841, -2.917], [-1.594, 4.602, -2.917], [-3.188, 1.841, -2.917], [-6.377, 0.0, -2.277], [-3.188, 0.0, -2.277], [-4.783, 2.761, -2.277], [0.0, 0.0, -2.277], [-1.594, 2.761, -2.277], [-6.377, 0.0, -0.32], [-3.188, 0.0, -0.32], [-4.783, 2.761, -0.32], [0.0, 0.0, -0.32], [-1.594, 2.761, -0.32], [0.0, 1.841, 0.32], [-4.783, -0.92, 0.32], [-6.377, 1.841, 0.32], [-1.594, 4.602, 0.32], [-3.188, 1.841, 0.32], [0.0, 1.841, 2.277], [-4.783, -0.92, 2.277], [-6.377, 1.841, 2.277], [-1.594, 4.602, 2.277], [-3.188, 1.841, 2.277], [-6.377, 0.0, 2.917], [-3.188, 0.0, 2.917], [-4.783, 2.761, 2.917], [0.0, 0.0, 2.917], [-1.594, 2.761, 2.917], [-6.383, -0.008, 4.87], [-3.18, -0.008, 4.87], [-4.781, 2.754, 4.863], [-0.0, -0.005, 4.867], [-1.591, 2.756, 4.867], [-0.008, 1.829, 5.515], [-4.781, -0.926, 5.496], [-6.378, 1.837, 5.501], [-1.584, 4.59, 5.514], [-3.185, 1.837, 5.501], [-3.186, 1.834, 7.449], [-6.374, 1.834, 7.449], [-4.78, -0.925, 7.438], [-1.571, 4.574, 7.478], [-7.95, -2.786, 8.128], [-1.61, 2.737, 8.131], [-4.78, 2.759, 8.086], [-3.177, -0.012, 8.074], [-6.383, -0.012, 8.073], [-0.019, 1.814, 7.478], [-4.778, 2.757, 10.026], [-3.149, -0.031, 10.003], [0.008, 1.807, 10.671], [-6.407, -0.031, 10.003], [-4.777, -0.9, 10.638], [-3.273, 1.759, 10.689], [-1.624, 2.708, 10.152], [-6.287, 1.76, 10.684], [-1.592, 4.572, 10.67], [-7.934, -2.815, 10.145], [-4.787, 3.138, 13.023], [-7.484, -2.525, 13.101], [-2.09, 3.007, 13.106], [-4.791, 0.368, 13.164], [-7.422, 0.229, 13.161], [-2.156, 0.239, 13.161], [-3.459, 1.688, 15.222], [-0.805, 4.417, 15.222], [-6.114, -1.104, 15.22], [-3.462, -1.102, 15.222], [-0.802, 1.656, 15.225], [-6.12, 1.685, 15.232], [-7.447, 0.28, 17.371], [-4.795, 3.035, 17.377], [-2.124, 0.284, 17.366], [-4.786, 0.275, 17.343], [-2.134, 3.044, 17.346], [-7.445, -2.481, 17.35], [-6.112, 1.626, 19.497], [-3.459, -1.101, 19.481], [-0.807, 1.696, 19.492], [-6.123, -1.122, 19.503], [-3.46, 1.657, 19.497], [-0.796, 4.448, 19.497]]}}], "notes_on_the_results": {"notes": ["in cell 1 the two interfaces together hold much more N than the semiconductor's formula gives, as the search could add and remove atoms; a real contact with less N to draw on could have another barrier", "a negative interface energy may mean that the two crystals gain by reacting, or may come from where a free chemical potential was put in its range. The barrier is that of the arrangements found, and another search could give a different one", "the search could add or remove atoms at the chemical potentials given, as if from a reservoir, and the interface energy includes what that gained; had the two crystals been their only source, with pure elements left over, the same cells would give 0.41 J/m², or less if those elements reacted in turn"]}, "run_times": ["structure search with the learned potential PET-MAD (125 atoms): 784 s on 16 vCPUs (AMD EPYC).", "r²SCAN relaxation in our DFT code (125 atoms): 215 s on 16 vCPUs (AMD EPYC).", "r²SCAN single point in our DFT code (125 atoms): 460 s on 16 vCPUs (AMD EPYC)."]}